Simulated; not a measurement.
{"formula": "ZnInGaO4", "space_group": "R3m", "property": "point defect", "of": {"defect": "Be on Zn's site"}, "method": {"name": "r²SCAN supercell at one k-point, searched from several starting structures in PBEsol, corrected for its size, and set against HSE06's band edges", "program": "VASP 6.6.1, with our DFT code for the band edges and the permittivity, and pydefect 0.10.1 for the correction", "known_error": "This sort of defect wasn't checked systematically, but donors' levels deeper than 0.1 eV were 0.4 eV from measured ones on average, and anion vacancies' 0.6 eV, and localised holes were up to 0.8 eV too deep; formation energies were 0.5 eV off for Schottky and Frenkel pairs, nearly all in halides, and a like calculation of neutral oxygen vacancies was 0.8 eV off."}, "notes": ["Charges from +4 to −2 were calculated, in a supercell of 63 atoms whose images lie 9.9 Å apart. There, at one mean-value k-point, away from Γ, VASP relaxed 27 defect structures with PBEsol, and then, with r²SCAN, the best at each charge that the defect held. A relaxation stops, often at its first step in the second functional, once it is predicted to gain under 4 meV more in the first or 8 meV in the second, and that gain is counted. One that runs out of steps may have up to 50 meV left. The size correction (after Kumagai and Oba) uses a static permittivity of 9.4 to 13.0 by axis.", "The remaining notes are on the crystal's structure and ground state.", "The gap of an oxide of Zn, Cd, In or tetravalent Sn in r²SCAN is often half the real one."], "caution": "Some of these results are doubtful; see the notes after them.", "values": {"host_band_gap_eV": 3.01, "further_charges_may_be_stable": true, "growth_for_these_energies": {"favours_the_defect": "most", "chemical_potentials_from_elements_at_0_K_eV": {"Be": -2.89, "Zn": -0.21}, "in_equilibrium_with": ["the phases into which the crystal would decompose, in its place", "solid ZnO from the Materials Project", "solid BeO from the Materials Project"]}, "unpaired_electrons": {"+3": 1, "+1": 1, "0": 0}}, "structure": {"cell": {"a": 3.311, "c": 25.764}, "sites": [["Zn", "3a", 0, 0, 0], ["In", "3a", 0, 0, 0.2157], ["Ga", "3a", 0, 0, 0.4316], ["O", "3a", 0, 0, 0.0977], ["O", "3a", 0, 0, 0.3553], ["O", "3a", 0, 0, 0.5074], ["O", "3a", 0, 0, 0.9235]], "relaxed_in": "r²SCAN", "starting_structure": "a calculated one from the Materials Project"}, "ground_state": {"method": "r²SCAN", "program": "our DFT code", "energy_above_hull_meV_per_atom": 22, "magnetic_order": "none"}, "notes_on_the_results": {"notes": ["Aligned by the mean electrostatic potential, HSE06's valence-band top lies 0.96 eV below r²SCAN's, and its conduction-band bottom 0.29 eV above r²SCAN's, whose gap is 1.76 eV with the supercell's settings. Unless it is said below, a deep level stays put while those edges move, so its depth changes by that edge's shift.", "With r²SCAN, VASP also ran the states that are stable or nearly so in a larger supercell, of 175 atoms whose images lie 12.8 Å apart, but not every run there finished and came to rest. So they all keep the first cell's energies.", "The level (+3/+1) isn't settled, since if the localised hole comes out too deep, it comes out too near the valence band. The crossing (+3/0) doesn't depend on that, and lies 0.30 eV above the valence-band top. At the level (+1/0) the hole is localised on a single O (one with 1 Be, 1 Ga and 2 Zn neighbours). Its energy is taken from the orbital that it empties, in the distorted cell with that orbital filled, since r²SCAN would spread it out, and moves with the valence-band top from r²SCAN to HSE06.", "At a charge of 0, it has 4 O at 1.72 to 1.75 Å, where Zn had 4 O at 1.99 Å. At a charge of +3, with one unpaired electron and 84% of the atoms' spin on two O, it has 4 O at 1.61 to 1.73 Å, where Zn had 4 O at 1.99 Å (of which 1 O is now 2.41 Å away), and lies 0.7 Å off the site, and one O atom has moved 1.5 Å towards the defect's site, and two O have formed a bond of 1.34 Å. At a charge of +1 the defect has the localised hole. 74% of its orbital is on one O. The O's bond to Be, of 1.75 Å, shortens by 0.02 Å, its bond to Ga, of 2.02 Å, lengthens by 0.74 Å, and its 2 bonds to Zn, of 2.06 Å, lengthen by 0.02 Å. The O moves 0.43 Å relative to those neighbours.", "These energies put the crystal 22 meV per atom above its competing phases of other formulas, which is within the functional's error, so it is taken as level with them, which narrows the chemical potentials' range or fixes them.", "At a charge of +1 the defect can capture an electron from the conduction-band bottom, which frees 2.49 eV. The atoms then move, by 5.2 amu^½ Å in mass-weighted distance, and give 1.43 eV to phonons, so the emission peaks at 1.06 eV. Of that relaxation, 0.31 eV is the correction for the cell's size, mostly for the ions' polarisation beyond it. The motion and its forces are only those within the cell. By the forces that set off that motion, the phonons' mean energy is 46 meV, and so the Huang–Rhys factor is 31. That makes the band 0.60 eV wide at half its height in the cold, and 0.72 eV at 300 K. The two states' parabolas cross 0.20 eV up, which is the classical barrier to capture without light. Any error in HSE06's gap passes into these energies. Stiff modes rule the phonons' mean energy, so the Huang–Rhys factor is a lower bound. In our tests in GaN, this method's emission peaks were 0.15 to 0.9 eV too low.", "By this method a hole also traps itself in the perfect crystal, by perhaps 0.25 eV, so no more than the rest of its depth binds it to the defect.", "These numbers aren't settled, and are only for information. Counted from the valence-band top, the runs put the level (+3/+1) at 0.19 eV.", "O₂ is taken as no richer than at 1000 K and 1 bar, and all else is at 0 K. With the Fermi level less than 0.01 eV above the valence-band top its energy is below zero, so it would form until it had pushed the Fermi level back.", "The size correction reaches 1.5 eV, so the energy at a charge of +3 is less sure. An electron that might trap itself beside it wasn't sought. Only the nearest neighbours are listed, so longer bonds may be left out. HSE06 often makes so wide a gap too narrow, by a few tenths of an eV or, in the widest, by over 2 eV, so levels may lie further from one edge or both than is given, and one just inside the true gap may be missed. The edges' error also passes into the formation energies of charged states, and of those with a shallow or localised carrier.", "The functionals r²SCAN and HSE06 agree that this defect can turn positive (a donor level), but not on its charges: in r²SCAN it is stable at a charge of +3, +1 and 0; in HSE06 at +3, +2 and 0. A level counts here however deep it is, and needn't dope the crystal. Further charges may be stable in each. The defect has no settled list of charges in DD-RSH-CAM. The one level that can be compared is (+1/0): r²SCAN and DD-RSH-CAM put it 17% and 41% of the way up their gaps, and differ by 24% of the gap. Levels that aren't settled in r²SCAN or DD-RSH-CAM are left out of this comparison, and the functionals may differ more on those. These results aren't independent: each hybrid starts from r²SCAN's structures and spins and tries no other charge, and r²SCAN takes HSE06's band edges.", "Across a series of dopants on Zn's site in this crystal, r²SCAN, HSE06 and DD-RSH-CAM mostly agree on the trend of the levels that all three give as values. Among 15 dopants, 74 pairs of those levels have the same charges and lie at least 5% of the gap apart in some functional, and all three put 62 of these pairs in the same order. That leaves out any level that one of them doesn't settle, on which they may agree less. On whether a dopant can turn positive, negative, both or neither anywhere in the gap, they agree for 13 of the 15 whose stable charges all three give."]}, "run_times": {"this_property": ["Our DFT code, r²SCAN single point (7 atoms, 121 k-points): 4 s on 4 vCPUs (AMD EPYC).", "Our DFT code, HSE06 single point with band energies (7 atoms, 121 k-points, bands at 3 k-points): 31 s on 16 vCPUs (AMD EPYC).", "Our DFT code, r²SCAN single point with band energies (7 atoms, 432 k-points, bands at 4 k-points): 5 s on 4 vCPUs (AMD EPYC).", "Our DFT code, r²SCAN DFPT Γ-point phonons, permittivity and Born charges with their ground state (7 atoms, 256 k-points, further k-points of its own for the field's response): 15 s on 16 vCPUs (AMD EPYC).", "pydefect, finite-size charge corrections, 33 runs: 2 to 4 s each on 4 vCPUs (AMD EPYC), summing to 89 s.", "Its runs, timed or not, include those on the perfect crystal, and any on an element, but not those behind its hull of competing phases."]}}